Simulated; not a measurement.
{"formula": "SiSeS", "space_group": "Ima2", "property": "Bader charges", "method": {"name": "r²SCAN+rVV10, with Bader's analysis of the density", "program": "our DFT code", "known_error": "In our tests on over 100 crystals, our DFT code's and VASP's mean charges of an element differed by 0.01 e in the median, and by about 0.3 e at most, in perchlorates, where our DFT code's match a calculation with all the electrons."}, "notes": ["A Bader charge is not an oxidation state: in a salt it's usually smaller, and in an alloy it also counts how the atoms share the space.", "Our own script averages the atoms' charges, and gives any maximum of the density on a bond between two like atoms of a non-metal or metalloid to those atoms.", "The remaining notes are on the crystal's structure and ground state.", "The gap in r²SCAN+rVV10 is typically 20 to 30% too narrow, by our tests."], "values": {"mean_charges_e": {"Si": 2.5, "Se": -1.14, "S": -1.36}, "mean_basin_volumes_Å3": {"Si": 6.9, "Se": 37.9, "S": 33.9}}, "structure": {"cell": {"a": 5.672, "b": 5.731, "c": 9.7}, "sites": [["Si", "4a", 0, 0, 0], ["Se", "4b", 0.25, 0.2289, 0.1238], ["S", "4b", 0.25, 0.6974, 0.383]], "relaxed_in": "r²SCAN+rVV10", "starting_structure": "a calculated one from the Open Quantum Materials Database"}, "ground_state": {"method": "r²SCAN+rVV10", "program": "our DFT code", "energy_above_hull_meV_per_atom": 15, "magnetic_order": "none"}, "run_times": {"this_property": ["Our DFT code, r²SCAN+rVV10 single point with Bader charges (6 atoms, 245 k-points): 21 s on 4 vCPUs (AMD EPYC)."]}}